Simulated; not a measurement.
{"formula": "Pb2MnSnCl8", "space_group": "P2/m", "property": "relaxed structure and formation energy", "method": {"name": "r²SCAN+U+rVV10 (U = 1.7 eV on Mn)", "program": "dft", "known_error": "On oxides and halides with a U in our tests, it missed measured formation enthalpies by 0.03 eV per atom and volumes by 2% on average. Its competing phases and elements may have used any of our builds. Put on one zero, their energies agreed within 0.13 meV per atom in nine of ten, but about one magnetic run in fifty ended in another state."}, "notes": ["A learned potential took the relaxation's first steps, and DFT finished it. No distortion of lower symmetry was looked for, except any that an order of spins or orbitals brings, so the crystal may be unstable against one.", "The values with spin–orbit coupling rest on a further run, with no atom moved and the spins started along c. All the others leave it out. In our tests on four compounds of Pb, formation energies lay 0.12 eV per atom below measured enthalpies on average without the coupling, and 0.03 below with it.", "The hull is built from a list of measured and predicted phases of these elements, in the same method. Most of those were relaxed by a learned potential and then loosely by DFT, which in a few left the potential's cell as it was.", "The energies of the metals with a U, and of O₂, F₂ and Cl₂, each have a shift that is fitted to measured formation enthalpies.", "A label such as Cl1 counts that element's sites, in the structure's order.", "The formation energy is relative to fcc Pb, Mn's fitted energy, grey Sn and Cl₂'s fitted energy.", "Our list of phases has no other structure of this formula, so none was compared.", "Its gap is called direct or indirect in the zone of the magnetic cell, which is twice as large as the crystal's primitive cell and folds its bands.", "In our tests on five chlorides and bromides, the gap in r²SCAN with a U was up to 1.5 eV too narrow.", "With spin–orbit coupling a gap in r²SCAN+U+rVV10 is usually too narrow, so it needn't be nearer the real one than the gap without.", "r²SCAN+U+rVV10 can choose the wrong magnetic order, or give one to a crystal that really has none."], "values": {"formation_energy_eV_per_atom": -1.32, "energy_above_hull_meV_per_atom": 70, "band_gap_eV": 3.18, "gap_is_direct": false, "least_direct_gap_eV": 3.23, "density_g_per_cm3": 4.21, "volume_Å3_per_atom": 28.63, "magnetic_order": "antiferromagnetic", "kind_of_order_is_decided_in_this_method": true, "net_moment_μB_per_formula_unit": 0.0, "formation_energy_with_spin_orbit_eV_per_atom": -1.264, "band_gap_with_spin_orbit_eV": 2.75, "dimensions_of_bonding": 3, "is_polar": false, "nearest_neighbours_Å": {"Mn–Cl": 2.55, "Sn–Cl": 2.8, "Pb–Cl": 2.86}, "neighbours": {"Pb": "6 Cl (2 at 2.86 and 4 at 2.89 Å) [PbCl₆ octahedron, angles 81 to 94°]", "Mn": "6 Cl (2 at 2.55 and 4 at 2.56 Å) [MnCl₆ octahedron, angles 85 to 95°]", "Sn": "6 Cl (2 at 2.80 and 4 at 2.86 Å) [SnCl₆ octahedron, angles 74 to 106°]", "Cl1": "1 Mn at 2.55 Å and 2 Pb at 2.89 Å", "Cl2": "1 Sn at 2.80 Å and 2 Pb at 2.86 Å", "Cl3": "1 Mn at 2.56 Å, 1 Sn at 2.86 Å and 1 Pb at 2.89 Å"}, "shortest_distances_of_other_pairs_Å": {"Pb–Pb": 3.98}, "lowest_mixture_of_other_formulas": [{"formula": "PbCl2", "space_group": "Pnma", "share_of_atoms": 0.5, "formation_energy_eV_per_atom": -1.389, "structure_is_from": "the Materials Project"}, {"formula": "MnCl2", "space_group": "R-3m", "share_of_atoms": 0.25, "formation_energy_eV_per_atom": -1.635, "structure_is_from": "the Materials Project"}, {"formula": "SnCl2", "space_group": "Pnma", "share_of_atoms": 0.25, "formation_energy_eV_per_atom": -1.144, "structure_is_from": "the Materials Project"}], "energy_above_that_mixture_meV_per_atom": 70}, "structure": {"cell": {"a": 6.292, "b": 8.342, "c": 6.545, "beta": 90.14}, "sites": [["Pb", "2i", 0, 0.2383, 0], ["Mn", "1g", 0.5, 0, 0.5], ["Sn", "1h", 0.5, 0.5, 0.5], ["Cl", "2m", 0.2769, 0, 0.824], ["Cl", "2n", 0.2519, 0.5, 0.8543], ["Cl", "4o", 0.267, 0.2267, 0.3605]], "relaxed_in": "r²SCAN+U+rVV10 (U = 1.7 eV on Mn)", "before_relaxation": {"source": "a calculated one from the Alexandria database", "space_group": "P2/m", "cell": {"a": 6.424, "b": 8.465, "c": 6.668, "beta": 90.4}, "sites": [["Pb", "2i", 0, 0.2378, 0], ["Mn", "1g", 0.5, 0, 0.5], ["Sn", "1h", 0.5, 0.5, 0.5], ["Cl", "2m", 0.2578, 0, 0.8063], ["Cl", "2n", 0.2343, 0.5, 0.837], ["Cl", "4o", 0.2859, 0.2245, 0.3455]]}}, "notes_on_the_results": {"notes": ["Through its 6 Cl, Pb shares edges with 2 Pb, and corners with 4 Mn and 4 Sn. Through its 6 Cl, Mn shares edges with 2 Sn, and corners with 8 Pb. Through its 6 Cl, Sn shares edges with 2 Mn, and corners with 8 Pb.", "Occupations of the d shells' natural orbitals, out of 1 for each spin, with U = 1.7 eV on Mn: Mn, majority 1.00 × 3, 0.99 × 2 and minority 0.09 × 2, 0.02 × 3."]}, "run_times": {"relaxation_and_ground_state": ["The learned potential PET-OMat, first guess at the structure, which DFT may not use (12 atoms): 8 s on 4 vCPUs (AMD EPYC).", "r²SCAN+U+rVV10 single point, 5 runs (12 atoms, spin-polarised): from 21 s (36 k-points) to 28 s (32 k-points, light settings) on 4 vCPUs (Intel Xeon), summing to 2.0 min.", "r²SCAN+U+rVV10 single point, 9 runs (spin-polarised): from 8 s (24 atoms, 16 k-points, light settings) to 24 s (24 atoms, 54 k-points) on 16 vCPUs (Intel Xeon), summing to 1.9 min.", "r²SCAN+U+rVV10 relaxation (12 atoms, 36 k-points, spin-polarised, 6 steps): 19 s on 16 vCPUs (Intel Xeon).", "r²SCAN+U+rVV10 single point with band energies, 4 runs (24 atoms, spin-polarised): from 16 s (12 k-points, bands at 12 k-points) to 76 s (54 k-points, bands at 30 k-points) on 16 vCPUs (Intel Xeon), summing to 3.1 min.", "r²SCAN+U+rVV10+SOC single point with band energies, 2 runs (24 atoms, 12 k-points): 44 s (bands at 12 k-points) and 48 s (with a search for the band edges over many further k-points) on 16 vCPUs (Intel Xeon).", "Together these used 2.0 vCPU-hours."]}}